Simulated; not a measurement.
{"material": "amorphous Sn₇₁Ga₂₉ oxide", "nominal_atomic_percent": {"Ga": 10.16, "O": 64.97, "Sn": 24.87}, "how_its_cells_were_made": "The learned potential PET-MAD-S 1.6 cooled 6 melts of about 99 atoms (starting temperature 3200 to 3700 K) at 71 to 730 K/ps, with its pressure corrected to DFT's, to 45% of their starting temperature, and then to 300 K in a few ps. VASP, in r²SCAN+rVV10 without spin, then relaxed each glass's atoms and volume at 0 K. Springs kept the hot anions from pairing. So fast a quench leaves more disorder than a real glass has, and the composition may really crystallise or unmix.", "cell": "Number 3 of 6. One cell's values scatter about the glass's.", "atoms_in_the_cell": {"Ga": 10, "O": 65, "Sn": 25}, "structure": {"method": "A learned potential's quench, last relaxed in r²SCAN+rVV10 by our DFT code.", "cubic_cell_side_angstrom": 10.889, "positions_angstrom": {"Ga": [[9.7, 1.79, 9.64], [10.58, 10.14, 8.04], [6.02, 6.73, 4.4], [4.48, 7.61, 9.29], [1.56, 5.59, 5.58], [6.09, 4.28, 9.4], [7.35, 4.78, 6.72], [6.04, 9.15, 0.48], [6.58, 1.62, 10.82], [9.16, 7.69, 0.37]], "O": [[2.15, 9.92, 6.01], [8.99, 1.46, 4.74], [10.56, 4.48, 1.46], [7.72, 4.61, 8.6], [7.0, 10.73, 10.65], [9.96, 7.29, 2.32], [10.21, 3.6, 4.07], [3.37, 5.05, 5.0], [10.58, 1.39, 0.51], [5.14, 5.84, 9.59], [6.3, 10.48, 5.07], [4.39, 0.02, 7.47], [8.42, 2.42, 2.17], [4.17, 8.78, 4.32], [2.55, 7.56, 9.44], [10.68, 8.41, 7.32], [4.99, 6.38, 2.87], [6.6, 4.44, 0.42], [10.26, 6.35, 5.11], [9.54, 9.4, 4.6], [2.6, 1.83, 0.39], [5.75, 3.74, 7.13], [1.43, 9.09, 3.58], [1.35, 5.83, 3.76], [6.4, 2.25, 4.39], [1.22, 1.46, 5.6], [3.96, 8.45, 7.67], [5.56, 2.45, 9.46], [3.8, 4.69, 1.06], [4.74, 7.77, 0.38], [9.37, 10.83, 9.21], [3.87, 0.79, 3.26], [0.09, 7.87, 10.8], [9.9, 9.65, 1.61], [8.01, 9.22, 6.93], [4.51, 3.64, 3.22], [8.82, 5.89, 10.82], [7.86, 10.74, 2.8], [8.26, 6.44, 7.02], [4.07, 2.05, 6.07], [1.97, 4.46, 10.13], [10.38, 2.32, 7.88], [1.91, 6.67, 1.46], [10.58, 3.4, 10.05], [8.66, 8.1, 9.46], [0.07, 5.77, 8.81], [0.3, 0.75, 3.23], [2.38, 2.36, 8.32], [7.53, 8.17, 1.21], [5.97, 8.82, 9.41], [1.99, 3.43, 2.46], [5.66, 1.75, 1.49], [7.19, 0.73, 7.59], [2.07, 6.65, 6.88], [10.15, 0.06, 6.45], [6.48, 4.96, 4.98], [0.8, 4.15, 6.48], [5.76, 7.44, 6.04], [7.71, 7.59, 4.26], [1.48, 10.3, 8.44], [8.16, 2.51, 10.44], [8.53, 3.58, 6.02], [2.41, 9.55, 1.15], [8.27, 4.97, 2.79], [5.35, 9.87, 2.06]], "Sn": [[2.47, 0.83, 7.1], [5.98, 0.59, 3.22], [8.51, 8.78, 2.9], [7.61, 9.81, 8.88], [8.15, 0.05, 5.85], [1.94, 8.41, 7.6], [1.02, 3.04, 0.7], [1.38, 6.33, 10.42], [9.19, 7.79, 5.89], [10.44, 2.63, 5.86], [8.61, 4.09, 0.89], [9.61, 0.76, 2.12], [0.56, 10.5, 4.81], [0.94, 3.77, 8.46], [10.3, 5.48, 3.28], [0.83, 8.48, 1.74], [3.05, 5.21, 2.89], [3.72, 2.41, 1.87], [3.4, 9.73, 2.8], [5.3, 5.93, 0.87], [5.44, 1.74, 7.56], [4.82, 3.67, 5.16], [9.01, 6.17, 8.85], [8.1, 3.31, 4.03], [4.91, 9.2, 6.09]]}}, "density": {"method": "The volume that VASP's r²SCAN+rVV10 gave after the learned potential's quench.", "known_error": "It was 4% from the measured density (root mean square) in 45 oxide glasses and dense films.", "g_per_cm3": 6.05}, "thermal_conductivity": {"method": "Calculated by the harmonic theory of Allen and Feldman, in r²SCAN+rVV10 without spin, by our plane-wave PAW DFT code. That relaxed the cell's atoms again at its volume, to 0.003 eV/Å, and found its force constants by perturbation theory, at 500 eV and Γ. They were interpolated to 4×4×4 wavevectors, with the long-ranged forces of the Born charges. A mode's diffusivity sums its couplings to the others by the heat flux, and we gave that sum's delta function a Gaussian's standard deviation of 1.1 meV, which is four spacings of the lower half of the modes. The modes have Bose–Einstein statistics, and the structure is frozen at every temperature. Anharmonicity, the long free paths of sound waves, any electrons' heat and a film's interfaces are left out.", "known_error": "It usually reads low, and it failed its check on films. For about 55 bulk oxide glasses at room temperature, it gave a median 0.8 of the measured value, and 0.65 to 1.1 for eight in ten. About a quarter of those were measured as diffusivities, which we multiplied by our own heat capacities. For 19 oxide and nitride films the median was 0.8 too, but that range was 0.5 to 1.6, and it predicted the changes between one laboratory's films no better than assuming none. In–Zn and In–Ga–Zn oxides read 0.45 to 0.75, and no oxide of Hf or Zr could be checked. Other temperatures are nearly unchecked, and the cold values can be much lower still, as Si₃N₄'s was at 100 K.", "at_300_k_w_per_m_k": 0.759, "along_x_y_and_z_at_300_k_w_per_m_k": [0.74, 0.733, 0.804], "by_temperature_w_per_m_k": {"100 K": 0.407, "150 K": 0.544, "200 K": 0.641, "250 K": 0.71, "300 K": 0.759, "400 K": 0.819, "500 K": 0.853, "600 K": 0.873}}, "dielectric_response": {"method": "Perturbation theory in r²SCAN+rVV10 by our DFT code, on a shifted 2×2×2 mesh, with the ions' part from the harmonic modes at Γ. One soft mode can dominate that part in a cell.", "known_error": "These weren't themselves checked against measurements. In 356 oxide cells both constants were a median 2% above those of a method in VASP, whose static constant erred by about 25% against measured oxides. That one was 1.6 to 1.8 times too high for five of nine films with much La or Zr, and only 0.4 to 0.6 of the four highest measured constants, those of Nb₂O₅, SrTa₂O₆, LaLuO₃ and a bismuth borate.", "electronic_dielectric_constant": 4.05, "static_dielectric_constant": 12.8, "mean_born_charges_e": {"Ga": 3.1, "O": -2.01, "Sn": 3.99}}, "notes_on_the_results": {"remarks": ["1 of the 6 melts showed Bragg peaks at first, and ended amorphous only when cooled again, faster."]}, "run_times": ["r²SCAN+rVV10 relaxation, perturbation theory with a field and Allen–Feldman sums in our DFT code (100 atoms): 641 s on 16 vCPUs (AMD EPYC)."]}